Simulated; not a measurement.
{"material": "amorphous Al₀.₈Ti₀.₂O₁.₆ on monolayer MoSe₂", "family": "amorphous insulators on monolayer channels", "design": {"channel": "MoSe2", "host": "Al", "guest": "Ti", "share": 0.2, "nitrogen": 0}, "what": "one periodic stack of amorphous Al₀.₈Ti₀.₂O₁.₆ and monolayer MoSe₂, with two interfaces", "formula": "Al44Mo12Ti11H8O92Se24", "method": "A stack is periodic, with one perfect trigonal prismatic sheet of 12 formula units between the two faces of a film of the insulator. The film was melted and quenched alone by the learned potential PET-MAD, with every mass set to 25 u, and four hydrogens on each face, which extra anions balance (two H₂O in an oxide). Restraints kept it within 21 Å, the anions apart, and each hydrogen on an anion near its face. That potential, with D3's dispersion, laid the sheet on the film and set the stack's height. Then r²SCAN+rVV10 relaxed its atoms for up to about eight steps at Γ, and r²SCAN at one other k-point lined up the sheet and the film's middle by the potentials at their atoms. The insulator's edges are medians over 6 cells of the glass alone, which PET-MAD quenched and r²SCAN relaxed. They are from PBE0 with 1/ε∞ of exact exchange, in one snapshot of PET-MAD's zero-point and 300 K vibrations. The sheet is cut from the 2H crystal, as r²SCAN+rVV10 relaxes that. Its edges are the free sheet's in HSE06, each moved as spin–orbit coupling moves r²SCAN's. The code is our DFT code, but for the crystal, the spin–orbit shifts and the glass's ε∞, which are VASP's.", "check_against_measurements": {"summary": "This method failed its check, against 20 barriers for holes by photoemission on MoS₂ and WS₂ of one or more layers. A change of insulator was 1.31 eV off (root mean square), where 0.5 was allowed and predicting no change gives 1.28. The values were 1.0 eV off, and the worst, one each of TiO₂ and ZnO, 2.5 eV. Three changes of channel on silica were 0.95 eV off, against 0.57. Six conduction edges by internal photoemission were from 0.4 eV too low to 1.4 eV too high. These figures are from before hydrogen was tethered to the anions in the melt. The channel's gap, which the barrier for electrons subtracts, is unchecked, as are the density, the permittivity and the bonds.", "properties": {}}, "caveats": ["The barriers rest on the dipoles of the film's faces, which the potential and the assumed amount of hydrogen set, and the standard errors leave that out. The potential feels no long-range field, and nothing keeps a film unpolarised. So a stack's barriers are for the film's middle, between faces whose own can differ by 2 eV. An insulator that is grown on a sheet may meet it quite differently, and its screening of the sheet's gap isn't included.", "A stack has a gap if r²SCAN gives it over 0.3 eV at its one k-point. The others are averaged in, and the mean is unsound if they are the majority.", "By our own rule, a cell is partly crystallised if its cations' strongest Bragg peak is over half a perfect crystal's. Glassy ones have 0.15 to 0.4 of it, and some lie between.", "The hybrid's gaps of these glasses can miss those of real films by about 2 eV either way. Silica's is 9.9 eV against a measured 8.9 (Afanas'ev and Stesmans, 2000).", "The quick quench leaves defects in some films, such as molecules of water, or silicon with under four anions."], "this_stack": {"electron_barrier_ev": 1.397, "hole_barrier_ev": 3.117, "r2scan_gap_at_one_k_point_ev": 1.992}, "mean_of_all_stacks": {"electron_barrier_ev": 1.258, "hole_barrier_ev": 3.256, "percent_with_a_gap": 100.0}, "partly_crystallised": false, "strongest_bragg_peak_of_the_cations": 0.158, "closest_pair_across_without_hydrogen": {"atoms": "Se–Ti", "angstrom": 2.99}, "hydrogens_on_no_anion": 0, "oxygens_with_two_or_more_hydrogens": 1, "quench_ps": 14.4, "structure_from_learned_potential": {"lattice_angstrom": [[11.46, 0.0, 0.0], [-5.73, 9.924, 0.0], [0.0, 0.0, 25.164]], "sites_fractional": [["Mo", 0.1752, 0.6762, 0.0613], ["Se", 0.8416, 0.3423, 0.9963], ["Se", 0.8415, 0.3422, 0.1273], ["Mo", 0.3412, 0.0084, 0.0623], ["Se", 0.0081, 0.6764, 0.9958], ["Se", 0.0083, 0.6751, 0.1274], ["Mo", 0.1755, 0.1761, 0.0618], ["Se", 0.8432, 0.8443, 0.997], ["Se", 0.8421, 0.8425, 0.1279], ["Mo", 0.3427, 0.509, 0.0612], ["Se", 0.0082, 0.1746, 0.9959], ["Se", 0.009, 0.1762, 0.1277], ["Mo", 0.5079, 0.842, 0.0619], ["Se", 0.1753, 0.5089, 0.9955], ["Se", 0.1737, 0.5076, 0.1259], ["Mo", 0.5092, 0.3436, 0.0619], ["Se", 0.1755, 0.009, 0.9962], ["Se", 0.1751, 0.01, 0.1279], ["Mo", 0.6764, 0.676, 0.0615], ["Se", 0.3425, 0.3425, 0.9957], ["Se", 0.3422, 0.3431, 0.1273], ["Mo", 0.8419, 0.0096, 0.0623], ["Se", 0.51, 0.6765, 0.9955], ["Se", 0.5093, 0.6748, 0.127], ["Mo", 0.6744, 0.1752, 0.0621], ["Se", 0.3422, 0.8426, 0.9957], ["Se", 0.3408, 0.8417, 0.1277], ["Mo", 0.8412, 0.5089, 0.0615], ["Se", 0.5062, 0.1752, 0.9972], ["Se", 0.5081, 0.1764, 0.1279], ["Mo", 0.009, 0.843, 0.0622], ["Se", 0.6753, 0.5097, 0.9953], ["Se", 0.6763, 0.5098, 0.1274], ["Mo", 0.0074, 0.3408, 0.0614], ["Se", 0.6748, 0.0079, 0.9965], ["Se", 0.6743, 0.0088, 0.1279], ["O", 0.734, 0.2576, 0.7149], ["Al", 0.1294, 0.7246, 0.525], ["Ti", 0.302, 0.0264, 0.3234], ["Ti", 0.8473, 0.0452, 0.3512], ["O", 0.9265, 0.7399, 0.3933], ["O", 0.0135, 0.3873, 0.2878], ["O", 0.129, 0.9141, 0.3086], ["O", 0.2054, 0.0312, 0.6656], ["Al", 0.4044, 0.5375, 0.7915], ["O", 0.8471, 0.2583, 0.8138], ["O", 0.457, 0.6999, 0.5026], ["O", 0.2622, 0.5714, 0.815], ["Al", 0.6842, 0.8109, 0.847], ["O", 0.2978, 0.0567, 0.3975], ["O", 0.5739, 0.0759, 0.7985], ["Ti", 0.4648, 0.8254, 0.4632], ["Al", 0.0857, 0.1842, 0.4224], ["Al", 0.1292, 0.6066, 0.4161], ["Al", 0.405, 0.0172, 0.8172], ["O", 0.0464, 0.8187, 0.7144], ["O", 0.9957, 0.6508, 0.643], ["Al", 0.7983, 0.2886, 0.6382], ["O", 0.9508, 0.8575, 0.6079], ["O", 0.569, 0.4081, 0.3623], ["O", 0.4203, 0.1321, 0.6083], ["O", 0.4175, 0.465, 0.4414], ["Al", 0.5801, 0.7166, 0.3537], ["O", 0.3126, 0.5284, 0.7261], ["O", 0.2253, 0.211, 0.4603], ["O", 0.0252, 0.2263, 0.5814], ["O", 0.0261, 0.035, 0.5195], ["O", 0.6708, 0.1378, 0.6039], ["O", 0.7039, 0.6611, 0.6193], ["Al", 0.187, 0.2549, 0.7554], ["O", 0.9036, 0.2319, 0.6679], ["O", 0.4048, 0.1916, 0.2916], ["Al", 0.6918, 0.6198, 0.7728], ["Ti", 0.1356, 0.2162, 0.5314], ["O", 0.3024, 0.813, 0.4796], ["Al", 0.6733, 0.1092, 0.4476], ["Al", 0.9165, 0.3113, 0.4376], ["O", 0.5041, 0.8025, 0.3899], ["O", 0.2513, 0.5658, 0.4215], ["O", 0.5292, 0.3099, 0.735], ["Al", 0.9066, 0.2719, 0.7416], ["Al", 0.6547, 0.9921, 0.568], ["O", 0.1728, 0.4513, 0.6387], ["Al", 0.7064, 0.1098, 0.8444], ["O", 0.3261, 0.6378, 0.2354], ["Al", 0.3218, 0.4555, 0.6646], ["O", 0.4807, 0.899, 0.5873], ["Al", 0.7974, 0.9312, 0.7343], ["O", 0.5442, 0.6009, 0.7407], ["Al", 0.4798, 0.3348, 0.7977], ["Al", 0.87, 0.5343, 0.5942], ["O", 0.7847, 0.972, 0.5944], ["O", 0.4378, 0.1846, 0.8405], ["O", 0.088, 0.834, 0.478], ["O", 0.5273, 0.3139, 0.4612], ["O", 0.3927, 0.9394, 0.313], ["O", 0.9144, 0.9895, 0.6802], ["Al", 0.9236, 0.1112, 0.6336], ["O", 0.1676, 0.8831, 0.5711], ["O", 0.7398, 0.7372, 0.8933], ["O", 0.9549, 0.0225, 0.4042], ["O", 0.705, 0.4367, 0.556], ["Al", 0.589, 0.4916, 0.4249], ["O", 0.1733, 0.6838, 0.7389], ["O", 0.5362, 0.4723, 0.2565], ["Al", 0.1653, 0.9867, 0.7343], ["O", 0.9445, 0.6626, 0.5426], ["O", 0.9708, 0.1359, 0.3027], ["Ti", 0.4268, 0.5468, 0.271], ["O", 0.2771, 0.8281, 0.6518], ["O", 0.6673, 0.0137, 0.315], ["O", 0.7995, 0.5651, 0.7403], ["O", 0.9247, 0.4088, 0.5879], ["O", 0.235, 0.4201, 0.5333], ["O", 0.0359, 0.5935, 0.4723], ["Ti", 0.9784, 0.8637, 0.5342], ["O", 0.1746, 0.7697, 0.3888], ["O", 0.4237, 0.5458, 0.3445], ["O", 0.1313, 0.0894, 0.7713], ["Al", 0.0997, 0.8501, 0.6408], ["O", 0.7695, 0.8053, 0.7844], ["O", 0.8467, 0.7857, 0.4816], ["O", 0.3003, 0.9657, 0.7599], ["Ti", 0.9934, 0.6314, 0.7157], ["O", 0.7256, 0.3348, 0.2943], ["O", 0.1639, 0.3083, 0.3699], ["O", 0.3356, 0.0542, 0.4941], ["Al", 0.4941, 0.0377, 0.6275], ["Al", 0.7919, 0.8389, 0.6351], ["O", 0.76, 0.8607, 0.3525], ["O", 0.3368, 0.3581, 0.7949], ["Al", 0.6877, 0.3774, 0.4911], ["O", 0.5229, 0.0255, 0.4139], ["O", 0.2387, 0.2774, 0.6866], ["O", 0.2559, 0.3948, 0.2659], ["O", 0.6529, 0.6648, 0.4059], ["Al", 0.3383, 0.7411, 0.611], ["O", 0.7793, 0.0708, 0.7492], ["O", 0.6537, 0.1868, 0.8917], ["Al", 0.3953, 0.5244, 0.5035], ["O", 0.8083, 0.1563, 0.4001], ["Al", 0.1078, 0.3046, 0.3013], ["Ti", 0.5554, 0.355, 0.2976], ["O", 0.6034, 0.4926, 0.8194], ["O", 0.9779, 0.4613, 0.736], ["Al", 0.3277, 0.8476, 0.72], ["Al", 0.3157, 0.2078, 0.6442], ["O", 0.7538, 0.4225, 0.6483], ["O", 0.0238, 0.2631, 0.4666], ["O", 0.3638, 0.8684, 0.8492], ["O", 0.9818, 0.6153, 0.308], ["O", 0.7547, 0.5203, 0.4508], ["O", 0.7171, 0.9711, 0.8596], ["O", 0.4149, 0.6548, 0.6415], ["O", 0.9759, 0.4459, 0.3903], ["O", 0.2473, 0.1815, 0.5745], ["O", 0.5253, 0.5197, 0.5359], ["Al", 0.6355, 0.0868, 0.7356], ["Al", 0.5146, 0.9429, 0.3539], ["Al", 0.2919, 0.0545, 0.5599], ["Al", 0.047, 0.7653, 0.3454], ["O", 0.1971, 0.641, 0.5669], ["O", 0.6338, 0.9845, 0.497], ["Al", 0.9166, 0.6658, 0.4632], ["O", 0.6704, 0.829, 0.6866], ["O", 0.4375, 0.3999, 0.6342], ["O", 0.4387, 0.7936, 0.749], ["O", 0.5014, 0.0024, 0.6932], ["Ti", 0.9172, 0.4437, 0.3197], ["O", 0.5086, 0.6965, 0.8341], ["Al", 0.1586, 0.5146, 0.7554], ["Al", 0.3046, 0.4643, 0.3939], ["Ti", 0.5954, 0.4981, 0.5933], ["O", 0.0793, 0.323, 0.7593], ["Al", 0.3628, 0.1848, 0.4504], ["Al", 0.695, 0.3929, 0.7152], ["O", 0.7626, 0.2768, 0.4736], ["Al", 0.3859, 0.7458, 0.82], ["Al", 0.8259, 0.812, 0.4106], ["O", 0.5522, 0.7279, 0.2838], ["Al", 0.2441, 0.9111, 0.443], ["Ti", 0.1049, 0.441, 0.5786], ["Al", 0.5011, 0.7092, 0.7048], ["H", 0.2476, 0.5895, 0.2128], ["H", 0.7046, 0.2449, 0.284], ["H", 0.3715, 0.7328, 0.2276], ["H", 0.6488, 0.9473, 0.287], ["H", 0.8309, 0.7561, 0.8903], ["H", 0.5136, 0.2083, 0.8654], ["H", 0.8752, 0.3411, 0.8326], ["H", 0.6668, 0.1812, 0.9289]]}, "structure_after_r2scan": {"lattice_angstrom": [[11.46, 0.0, 0.0], [-5.73, 9.924, 0.0], [0.0, 0.0, 25.164]], "sites_fractional": [["Mo", 0.1647, 0.6371, 0.0822], ["Se", 0.8312, 0.3026, 0.0166], ["Se", 0.8312, 0.3027, 0.1486], ["Mo", 0.3315, 0.9709, 0.0827], ["Se", 0.9982, 0.6379, 0.0165], ["Se", 0.9984, 0.6358, 0.1491], ["Mo", 0.165, 0.1368, 0.0828], ["Se", 0.8312, 0.8027, 0.0181], ["Se", 0.8317, 0.803, 0.1501], ["Mo", 0.3309, 0.4689, 0.0828], ["Se", 0.9972, 0.135, 0.0168], ["Se", 0.999, 0.1373, 0.1492], ["Mo", 0.4979, 0.8028, 0.0835], ["Se", 0.1648, 0.4696, 0.0164], ["Se", 0.1629, 0.469, 0.1477], ["Mo", 0.4988, 0.3039, 0.0826], ["Se", 0.1639, 0.9695, 0.0169], ["Se", 0.1654, 0.9709, 0.1493], ["Mo", 0.6647, 0.636, 0.084], ["Se", 0.3317, 0.3033, 0.0165], ["Se", 0.332, 0.3025, 0.1487], ["Mo", 0.8314, 0.9695, 0.0837], ["Se", 0.4989, 0.6366, 0.0174], ["Se", 0.4954, 0.6342, 0.1498], ["Mo", 0.6644, 0.1357, 0.0828], ["Se", 0.3327, 0.8042, 0.0167], ["Se", 0.3308, 0.8049, 0.1481], ["Mo", 0.8322, 0.4701, 0.0824], ["Se", 0.4979, 0.1368, 0.0167], ["Se", 0.4986, 0.1374, 0.149], ["Mo", 0.9982, 0.8033, 0.0837], ["Se", 0.6654, 0.4715, 0.0166], ["Se", 0.6667, 0.4687, 0.1487], ["Mo", 0.9975, 0.3021, 0.0825], ["Se", 0.6648, 0.9684, 0.0171], ["Se", 0.6645, 0.97, 0.1495], ["O", 0.7363, 0.2653, 0.7097], ["Al", 0.1334, 0.7327, 0.5192], ["Ti", 0.3081, 0.0349, 0.3178], ["Ti", 0.8494, 0.0529, 0.3446], ["O", 0.9307, 0.7479, 0.3872], ["O", 0.0224, 0.4018, 0.2811], ["O", 0.1341, 0.9266, 0.3035], ["O", 0.2086, 0.0393, 0.6597], ["Al", 0.4048, 0.5461, 0.7861], ["O", 0.8458, 0.2656, 0.8098], ["O", 0.4584, 0.7066, 0.4969], ["O", 0.2638, 0.5795, 0.8095], ["Al", 0.6845, 0.8197, 0.8441], ["O", 0.3024, 0.065, 0.3919], ["O", 0.5755, 0.0852, 0.7937], ["Ti", 0.4692, 0.8341, 0.4577], ["Al", 0.0895, 0.1944, 0.416], ["Al", 0.1321, 0.6146, 0.4095], ["Al", 0.4062, 0.0255, 0.812], ["O", 0.0501, 0.8266, 0.7086], ["O", 0.9994, 0.6595, 0.6374], ["Al", 0.8035, 0.2977, 0.6335], ["O", 0.9544, 0.865, 0.6023], ["O", 0.5778, 0.417, 0.3569], ["O", 0.4243, 0.141, 0.6029], ["O", 0.4205, 0.4727, 0.435], ["Al", 0.5855, 0.7265, 0.3483], ["O", 0.3131, 0.5351, 0.7205], ["O", 0.2276, 0.2183, 0.4544], ["O", 0.028, 0.2341, 0.5757], ["O", 0.0274, 0.0423, 0.5134], ["O", 0.6756, 0.1479, 0.5982], ["O", 0.7075, 0.6698, 0.6131], ["Al", 0.1897, 0.2636, 0.7502], ["O", 0.9091, 0.242, 0.6629], ["O", 0.4089, 0.2005, 0.2866], ["Al", 0.6938, 0.6285, 0.7686], ["Ti", 0.1378, 0.2222, 0.5259], ["O", 0.3078, 0.8229, 0.4742], ["Al", 0.6759, 0.118, 0.4414], ["Al", 0.919, 0.3198, 0.4312], ["O", 0.5105, 0.8129, 0.3849], ["O", 0.2553, 0.5753, 0.4136], ["O", 0.5311, 0.3186, 0.7292], ["Al", 0.9074, 0.2778, 0.7374], ["Al", 0.6586, 0.0018, 0.5622], ["O", 0.1747, 0.4599, 0.633], ["Al", 0.7041, 0.1194, 0.8418], ["O", 0.3022, 0.6501, 0.2552], ["Al", 0.324, 0.464, 0.6591], ["O", 0.485, 0.9085, 0.5822], ["Al", 0.7994, 0.9384, 0.7298], ["O", 0.5456, 0.6078, 0.7356], ["Al", 0.4829, 0.3434, 0.7925], ["Al", 0.8736, 0.5421, 0.5888], ["O", 0.7881, 0.9808, 0.5891], ["O", 0.4374, 0.1922, 0.8347], ["O", 0.0916, 0.8422, 0.4724], ["O", 0.5304, 0.3228, 0.4559], ["O", 0.3931, 0.9415, 0.3074], ["O", 0.9167, 0.997, 0.675], ["Al", 0.927, 0.1201, 0.6287], ["O", 0.1707, 0.8907, 0.5654], ["O", 0.7369, 0.7504, 0.8929], ["O", 0.9583, 0.0326, 0.3978], ["O", 0.7086, 0.4454, 0.5509], ["Al", 0.5932, 0.5002, 0.4194], ["O", 0.1749, 0.6911, 0.7333], ["O", 0.5397, 0.4851, 0.2534], ["Al", 0.1679, 0.995, 0.7285], ["O", 0.9481, 0.67, 0.5368], ["O", 0.9738, 0.1473, 0.2969], ["Ti", 0.4302, 0.5634, 0.2644], ["O", 0.279, 0.835, 0.6464], ["O", 0.67, 0.0157, 0.3086], ["O", 0.8013, 0.5741, 0.7347], ["O", 0.9287, 0.4168, 0.5821], ["O", 0.2387, 0.4279, 0.5275], ["O", 0.0405, 0.6024, 0.466], ["Ti", 0.9814, 0.8713, 0.5288], ["O", 0.1791, 0.7793, 0.3835], ["O", 0.4313, 0.5575, 0.3383], ["O", 0.1336, 0.0977, 0.7653], ["Al", 0.1039, 0.8566, 0.6355], ["O", 0.7696, 0.8129, 0.7803], ["O", 0.8511, 0.7944, 0.4755], ["O", 0.3026, 0.9736, 0.754], ["Ti", 0.9953, 0.6388, 0.7105], ["O", 0.7349, 0.3577, 0.2832], ["O", 0.1691, 0.3184, 0.3634], ["O", 0.338, 0.0627, 0.4887], ["Al", 0.4998, 0.0482, 0.6224], ["Al", 0.7954, 0.8477, 0.6301], ["O", 0.7656, 0.8675, 0.3463], ["O", 0.3396, 0.3669, 0.7896], ["Al", 0.6906, 0.3858, 0.4859], ["O", 0.5269, 0.0361, 0.4071], ["O", 0.2412, 0.2859, 0.6811], ["O", 0.2625, 0.4057, 0.2605], ["O", 0.657, 0.673, 0.4005], ["Al", 0.3421, 0.7502, 0.6057], ["O", 0.7822, 0.0794, 0.7432], ["O", 0.6471, 0.1912, 0.8896], ["Al", 0.3982, 0.5311, 0.4973], ["O", 0.8108, 0.1638, 0.3939], ["Al", 0.1126, 0.314, 0.2949], ["Ti", 0.5603, 0.3658, 0.2916], ["O", 0.608, 0.4998, 0.8145], ["O", 0.9793, 0.4688, 0.731], ["Al", 0.3301, 0.8552, 0.7148], ["Al", 0.3181, 0.2163, 0.6386], ["O", 0.7599, 0.4317, 0.6435], ["O", 0.0273, 0.2729, 0.4599], ["O", 0.3641, 0.8763, 0.8436], ["O", 0.9954, 0.6288, 0.3016], ["O", 0.7584, 0.529, 0.4458], ["O", 0.7152, 0.98, 0.8538], ["O", 0.4176, 0.6631, 0.6364], ["O", 0.9776, 0.454, 0.3835], ["O", 0.2498, 0.1886, 0.5689], ["O", 0.5303, 0.5281, 0.5289], ["Al", 0.6377, 0.0947, 0.7309], ["Al", 0.5194, 0.9516, 0.3479], ["Al", 0.2956, 0.0623, 0.5547], ["Al", 0.0535, 0.7769, 0.3398], ["O", 0.2022, 0.6504, 0.561], ["O", 0.6357, 0.9931, 0.4911], ["Al", 0.9207, 0.6743, 0.4576], ["O", 0.6737, 0.8357, 0.6816], ["O", 0.4386, 0.4089, 0.6275], ["O", 0.4402, 0.8006, 0.7439], ["O", 0.5047, 0.0104, 0.6879], ["Ti", 0.9236, 0.4563, 0.3124], ["O", 0.5099, 0.7029, 0.8289], ["Al", 0.1595, 0.5216, 0.7502], ["Al", 0.3103, 0.4744, 0.3868], ["Ti", 0.5981, 0.5069, 0.5872], ["O", 0.0804, 0.3299, 0.7546], ["Al", 0.3659, 0.1931, 0.4448], ["Al", 0.6977, 0.4011, 0.7101], ["O", 0.7659, 0.2856, 0.4675], ["Al", 0.3881, 0.7538, 0.8156], ["Al", 0.83, 0.82, 0.4045], ["O", 0.5566, 0.743, 0.2786], ["Al", 0.2485, 0.92, 0.4375], ["Ti", 0.1089, 0.4501, 0.5725], ["Al", 0.5041, 0.7172, 0.6998], ["H", 0.211, 0.5962, 0.2418], ["H", 0.7291, 0.2954, 0.2557], ["H", 0.3304, 0.7454, 0.255], ["H", 0.649, 0.945, 0.2818], ["H", 0.8284, 0.801, 0.9048], ["H", 0.5101, 0.215, 0.861], ["H", 0.8769, 0.3493, 0.8284], ["H", 0.6543, 0.1837, 0.9272]]}, "definitions": "The barrier for holes is the channel's valence edge less the insulator's, and that for electrons is the insulator's conduction edge less the channel's. By our own rule, the glass's valence edge passes over one filled level for every 20 anions, which in oxides usually puts it 0.2 to 0.7 eV under the highest, and with nitrogen can put it further. Its conduction edge passes over up to as many empty levels that are spread over fewer than ten atoms.", "run_times": ["r²SCAN and HSE06 on the channel in our DFT code, 2 runs (3 to 12 atoms): 10 to 58 s each on 16 vCPUs (AMD EPYC).", "melt, quench and vibrations of the glass with PET-MAD, 6 runs (117 atoms): 1,139 to 1,204 s each on 4 vCPUs (Intel Xeon).", "r²SCAN relaxation of the glass in our DFT code, 6 runs (117 atoms): 172 to 680 s each on 16 vCPUs (AMD EPYC, Intel Xeon).", "levels of the glass in our DFT code, once with HSE06 and twice with dielectric-dependent PBE0, 6 runs (117 atoms): 210 to 465 s each on 16 vCPUs (AMD EPYC).", "melt and quench of the film with PET-MAD, 16 runs (155 atoms): 1,010 to 2,825 s each on 4 vCPUs (AMD EPYC, Intel Xeon).", "relaxation of the sheet on the film with PET-MAD and D3, 16 runs (191 atoms): 685 to 983 s each on 4 vCPUs (AMD EPYC).", "r²SCAN+rVV10 relaxation of the stack in our DFT code, 16 runs (191 atoms): 87 to 249 s each on 16 vCPUs (AMD EPYC, Intel Xeon)."]}